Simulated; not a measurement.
{"formula": "LiTl2TiBr6", "space_group": "C2/m", "property": "effective masses", "method": {"name": "r²SCAN+U+rVV10 without spin–orbit coupling or phonons, as the bare bands' conductivity masses, averaged over each edge's carriers at 300 K", "program": "The DFT code and BoltzTraP2 26.3.1"}, "notes": ["A carrier's mass is the harmonic mean over directions.", "The distance to the next band is the least at one k-point, among the states within 0.1 eV of the edge.", "The moments are held in their order, which a real crystal may have lost at 300 K. Another order, even of nearly the same energy, can halve or double a heavy mass.", "Values are capped at 50 mₑ. A heavier mass is only rough, and the interpolation's noise can make it far too light.", "These masses can depend strongly on the U, and with the same U two codes differed by a quarter in one of our tests. Real carriers in such a crystal may hop as small polarons, which are left out.", "The remaining notes are on the crystal's structure and ground state.", "The crystal's structure is within 0.1 Å of space group I4/m.", "In our tests on five chlorides and bromides, the gap in r²SCAN with a U was up to 1.5 eV too narrow.", "r²SCAN+U+rVV10 can choose the wrong magnetic order, or give one to a crystal that really has none.", "A U can give moments to a compound with one d electron that really has none, as it does the metal SrVO₃, and VO₂, whose ions really pair.", "With a U, an order of the d orbitals can distort a crystal far more than it really does."], "caution": "Some of these results are doubtful; see the notes after them.", "values": {"electron_mass_mₑ": 4.6, "electron_masses_by_direction_mₑ": {"along c": 1.9, "normal to the bc plane": 8.4, "along b": "over 50"}, "electron_density_of_states_mass_mₑ": 4.8, "effective_density_of_conduction_states_at_300_K_per_cm3": 2.7e+20, "distance_to_the_next_conduction_band_of_its_spin_eV": 0.06, "hole_mass_mₑ": 4.0, "hole_masses_by_direction_mₑ": {"at 2° from c": 1.8, "at 2° from the normal to the bc plane": 9.2, "along b": 14}, "hole_density_of_states_mass_mₑ": 3.5, "effective_density_of_valence_states_at_300_K_per_cm3": 1.6e+20, "distance_to_the_next_valence_band_of_its_spin_eV": 0.85}, "structure": {"cell": {"a": 10.154, "b": 10.896, "c": 7.166, "beta": 134.84}, "sites": [["Li", "2a", 0, 0, 0], ["Tl", "4h", 0, 0.2504, 0.5], ["Ti", "2b", 0, 0.5, 0], ["Br", "4g", 0, 0.2591, 0], ["Br", "4i", 0.1978, 0, 0.888], ["Br", "4i", 0.3073, 0, 0.5049]], "relaxed_in": "r²SCAN+U+rVV10 (U = 1.4 eV on Ti)", "starting_structure": "a calculated one from the Alexandria database"}, "ground_state": {"method": "r²SCAN+U+rVV10", "program": "dft", "energy_above_hull_meV_per_atom": 0, "magnetic_order": "antiferromagnetic", "kind_of_order_is_decided_in_this_method": false}, "notes_on_the_results": {"notes": ["Electrons: 1.86 mₑ along c, 8.43 normal to the bc plane and 310 along b, with a harmonic mean of 4.55. Their density-of-states mass, with all bands and valleys, is 4.84 mₑ. At the edge's own wavevector, the next band of its spin lies 0.16 eV higher. Among the states within 0.1 eV of the edge, that vertical distance falls to about 0.06 eV.", "The magnetic cell is twice as large as the crystal's primitive cell. That folds the bands, so the next band can be the same one, brought from another wavevector.", "The remaining notes are on the crystal's structure and ground state.", "The crystal's relaxation began in space group R3 with 10 atoms in the primitive cell, and didn't keep that symmetry, though it ended within 0.03 Å of some that it had lacked.", "The magnetic order is undecided, since the lowest states are too close to rank with confidence. The spins lie 7.2 Å or more apart and hardly couple, so they would be paramagnetic at all but the lowest temperatures."], "on_the_method": {"known_error": "We have no test on magnets or on bands as narrow as its electrons' and holes', whose masses depend strongly on the functional and the U, and whose real carriers often hop as small polarons."}}, "run_times": {"this_property": ["r²SCAN+U+rVV10 single point with band energies, 5 runs (20 atoms, 90 k-points, spin-polarised): from 49 s (bands at 50 k-points) to 3.4 min (bands at 320 k-points) on 16 vCPUs (Intel Xeon), summing to 9.0 min.", "BoltzTraP2, band interpolation and Boltzmann transport (20 atoms, 6 bands, 410 irreducible k-points): 4 s on 4 vCPUs (Intel Xeon).", "Together these used 2.4 vCPU-hours."]}}